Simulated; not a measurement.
{"title": "A matched pair for the selective deposition of Mo: Mo(C₆H₆)₂, with BuSH as the inhibitor, on Mo(110) and on Si₃N₄", "precursor": "Mo(C₆H₆)₂ [bis(benzene)molybdenum]", "inhibitor": "BuSH [butanethiol]", "co-reactant": "H₂ [hydrogen]", "series": ["Selective deposition: each precursor, after BuSH [butanethiol], on two surfaces. The first is bare Mo(110), and the second is amorphous Si₃N₄ with 4.3 NH₂ and 4.3 NH per nm²", "Selective deposition: Mo(C₆H₆)₂ [bis(benzene)molybdenum], after each inhibitor, on two surfaces. The first is bare Mo(110), and the second is amorphous Si₃N₄ with 4.3 NH₂ and 4.3 NH per nm²"], "method": "Plane-wave PAW DFT, on periodic slabs. Learned potentials quenched any glass and proposed the poses and paths, and r²SCAN+rVV10 refined the lowest, so it gives the structures, bond lengths and charges. The other functionals' energies are single points on those structures, with hybrids only where the slab has a gap. A lower pose or path may exist, and only a few sorts of first reaction were searched. On a layer those were up to three sorts at what is left of the surface, and one attack on the inhibitor.", "known_errors": "Such calculations failed our test of whether they predict a measured selectivity. A kinetic rule, which we fixed beforehand, turned their energies into a call of growth on one surface, on the other, or with no selectivity. It was right for 22 of 50 published cases (44%), where always saying “no selectivity” is right for 25. Of the 25 selective cases it got 6 and had 3 backwards, and it called 9 of the other 25 selective. Where all the functionals agreed it was right for 19 of 38. On 24 further cases it got 11, as does that same guess. This tests the slabs, the energies and that rule together, and says nothing of any one energy's accuracy. The simpler comparisons of rates that are given here weren't tested themselves, and neither they nor the methods' agreement should be read as a forecast of whether or where a film grows. Each surface is one small, ideal patch, which is taken to stay as it is. A rate is that of the most reactive site that was found, however scarce, so a face with few such sites can seem as reactive as one with many. Steps, grain boundaries, dirt, later reactions, the precursor's decomposition in the gas and the growth of nuclei are left out, so a ratio of first steps' rates isn't a film's selectivity. This method's transition states missed our check against measurements: r²SCAN+rVV10 put 18 of 19, mostly of small molecules on silicon and metals, lower against the gas than experiments do, and was off by 0.38 eV on average (76% of their mean size, or 3.7 decades in a rate at 250 °C), and rev-vdW-DF2 by 0.30 eV (59%). A second check judged r²SCAN+rVV10's mean errors by pass marks that we fixed beforehand. Its measurements are mostly of small molecules, and its desorptions mostly of weakly bound ones, near 200 K. The 55 free-energy barriers to desorption from metals were 22% off, mostly too high, which passes, but is no better than guessing one value for all (rev-vdW-DF2 was 30% off, mostly too low, and misses). Without Au and Ag r²SCAN+rVV10's error is 32%, which would miss. The 31 on bare oxides and graphite were 18% off, which passes (rev-vdW-DF2 was 29% off, and misses). The 20 prefactors of desorption were 1.5 decades off, mostly too high, which only just passes, but is no better than guessing one value for all. The 16 free-energy barriers to a first reaction on metals were 26% off, mostly too low, which misses (rev-vdW-DF2 was 26% off, mostly too low, and misses). The 14 free-energy barriers to a layer's decomposition on metals were 51% off, mostly too high, which misses, and is no better than guessing one value for all (rev-vdW-DF2 was 50% off, and misses). The worst was four times too high, in a perfect layer that left its fragments no free site, and 3 more layers gave no value. The 10 chances that a precursor reacts at a collision were 4.2 decades off, too high in 8, which misses, and is no better than guessing one value for all (rev-vdW-DF2 was 4.0 decades off, too high in 8, and misses). About half of those references are our estimates from the dose that saturates a face, whereas the calculation is for its best site. The 12 chances that H₂ or CH₄ reacts at a collision with a metal were 1.6 decades off, too high in 12, which passes (rev-vdW-DF2 was 1.0 decades off, too high in 10, and passes). The 43 full layers' densities were 27% off, which misses. On metals the outcome was right for 42 of 43 molecules that react on heating, and 18 of 27 that leave whole, which misses. Another 5 of its slowest cases hadn't ended. No rate was checked for a precursor of Mo, Ru or Hf, on a native oxide, or for any precursor on a layer. The Si₃N₄ slab isn't in its lowest form. The values here count from the slab as it was prepared, unless they say otherwise.", "definitions": "Energies are electronic ones, in eV, with no zero-point term. A binding energy, a top and a reaction energy count from the surface and the molecule apart, and are negative where they lie lower. A reaction's top is its highest saddle, or what stands in for one, and its products may lie higher still. Its barrier is that top above the whole molecule's bound state, as it's given. No barrier was searched between that state and the gas or a path's start, so the desorption barrier is taken as the binding's size. A reaction's values are those of the site where its path was followed, and its product may lie lower at another. A table of the fastest reaction's rates takes each method's own fastest at each temperature. But on a layer each reaction's way in from the gas was followed too, and gives the top where it's the harder step. A layer's loss counts from the intact layer, with any co-reactant apart. It's that of one of the better-held molecules, so a weaker one may go sooner, and the last ones later. A method that has no value for it is given r²SCAN+rVV10's in the fates. Those and the uptakes are a freshly dosed layer's, before any co-reactant. A star marks what is bound to the surface, and ·H a molecule or ligand that has taken up a hydrogen.", "rates": {"about": "Rates are by transition-state theory, from each named method's energies on r²SCAN+rVV10's structures, with a value for each temperature. The spread is the range of the methods' logarithms. rev-vdW-DF2 and optB88-vdW are close kin, so their agreement shows little. Gases are ideal, with their translation, rigid rotation, symmetry number and spin. Calculated vibrations are r²SCAN+rVV10's harmonic ones, of the whole molecule and of the surface's light atoms that it engages. A small imaginary one counts as real, and any under 50 cm⁻¹ is raised to that. Estimated vibrations come from a rule of ours, which turns a gas's rigid motions into soft vibrations and is fitted to calculated ones, so their prefactors are only typical ones. On 919 calculated states, most of them outside that fit, it misses the free energy's thermal part by 12% on average (about 13-fold in a rate at 280 °C), and by far more with bulky ligands, so it's shifted to match a like calculated state where there is one. For a bulky precursor that is bonded or reacting on an insulator's layer, that shift instead comes from fits of ours to how tightly its structure is held, made on about 4,000 calculated states. With each face left out in turn, they miss those states' thermal part by 5% on average (about threefold in a rate at 250 °C). They're less sure in the most crowded states, and at a top that is no saddle. On a conductor's layer the same fits are used, and are less sure, since they were made on insulators. They're corrected there by half of their mean miss on the clean face, for that precursor or else for others. Every site is taken to cover 0.2 nm², to match the calculated one, to ignore its neighbours and to trap each molecule that strikes it while it's empty. Desorption follows from that by detailed balance. “At once” marks a constant over kT/h, about 10¹³ s⁻¹, where this theory fails and no spread is given. A reaction's rate is how fast an unreacted site is converted for good, if that were its only reaction. A product can fall back until its by-product leaves, or until a further step uses it up, which is assumed to take a second. Only the time that a site spends unreacted is counted, so a rate can exceed that step's. A layer's group that leaves as a molecule counts as lost only once it's in the gas. An H atom that splits off an arriving molecule on a metal is assumed not to return. The rate includes the wait for a molecule, so it can't exceed the collisions, and methods that all reach that limit may still differ on the barrier. Tunnelling, other conformers and a weakly bound molecule's free gliding are left out, so the spread isn't the whole error. These are single steps on an ideal face, and not rates of growth.", "celsius": [150, 250, 350], "pressures_Pa": {"precursor": 10, "inhibitor": 100, "co-reactant": 100}}, "surfaces": {"Mo(110)": {"is": "bare Mo(110)", "work_function_eV": {"r²SCAN+rVV10": 4.74}}, "Si₃N₄": {"is": "amorphous Si₃N₄ with 4.3 NH₂ and 4.3 NH per nm²", "note": "This is one patch of 1.2 nm² of one glass, whose sites differ from each other and from other patches'. Its top has tetrahedra that share an edge, which may be unusually reactive.", "slab's_band_edges_from_the_vacuum_eV": {"r²SCAN+rVV10": {"highest_filled": -4.53, "lowest_empty": -0.76}, "HSE06-D3(BJ)": {"highest_filled": -5.15, "lowest_empty": -0.75}}}}, "precursor_on_the_clean_surfaces": {"Mo(110)": {"cell": "1.12 nm², 64 atoms before the gas, 3×3 k-points and 510 eV", "doubts": ["Some of these results are doubtful; see the notes after them."], "whole_molecule": {"held_by": "3 bonds between its Mo and the face's Mo and 15 bonds between its C and the face's Mo", "shortest_distances_Å": {"its Mo to the face's Mo": 2.44, "its C to the face's Mo": 2.16}, "its_most_stretched_bond": "Mo–C, by 128%", "bader_charge_of_the_bound_molecule_e": -2.13, "binding_energy_eV": {"r²SCAN+rVV10": -4.48, "rev-vdW-DF2": -4.0, "optB88-vdW": -3.71, "spread": "0.77 eV (17%)"}, "vibrations": "calculated"}, "fastest_reaction_by_r²SCAN+rVV10_at_250_C": {"equation": "Mo(C₆H₆)₂ → C₁₂H₁₁Mo* + H*, by C–H scission", "doubts": ["Its top is the highest structure on the lowest way through all that DFT's search calculated, and may be no true saddle.", "Some of these results are doubtful; see the notes after them."], "sort": "scission of one of its C–H bonds", "lengths_at_its_top_Å": {"C–H, parting": 1.58}, "bader_charge_of_the_gas's_atoms_at_its_end_e": -2.71, "reaction_energy_eV": {"r²SCAN+rVV10": -4.9, "rev-vdW-DF2": -4.37, "optB88-vdW": -4.07, "spread": "0.83 eV (17%)"}, "vibrations": "calculated", "log10_prefactor_per_second_at_250_C": 13.2, "notes_on_the_results": {"doubts": ["An approximate top stands in for its transition state, so its rate is rough.", "On its path the molecule comes near its periodic image, so the values include that contact."]}}, "notes_on_the_results": {"doubts": ["The bound molecule comes within 2.0 Å of its periodic image, so its energy includes that contact.", "The bound molecule has a bond far longer than in the gas (Mo–C, by 128%), so it's only loosely called whole. Its binding, and the barriers that count from it, are those of a molecule that has already opened or partly come apart."]}}, "Si₃N₄": {"cell": "1.16 nm², 105 atoms before the gas, 1×1 k-points and 510 eV", "whole_molecule": {"held_by": "no bond or hydrogen bond, going by distances", "shortest_distances_Å": {"its Mo to the face's H": 2.92}, "bader_charge_of_the_bound_molecule_e": 0.01, "binding_energy_eV": {"r²SCAN+rVV10": -0.83, "rev-vdW-DF2": -0.71, "optB88-vdW": -0.92, "HSE06-D3(BJ)": -0.93, "ωB97M-V": -0.94, "spread": "0.23 eV (28%)"}, "vibrations": "calculated", "desorption": {"log10_prefactor_per_second_at_250_C": 16.7, "log10_rate_constant_per_second": {"r²SCAN+rVV10": [8.2, 9.9, 10.9], "rev-vdW-DF2": [9.6, 11.0, 11.9], "optB88-vdW": [7.1, 8.9, 10.2], "HSE06-D3(BJ)": [7.0, 8.8, 10.1], "ωB97M-V": [6.9, 8.8, 10.1], "spread": [2.7, 2.2, 1.8]}}}, "fastest_reaction_by_r²SCAN+rVV10_at_250_C": {"equation": "Mo(C₆H₆)₂ → Mo(C₆H₆)* + C₆H₆", "doubts": ["Some of these results are doubtful; see the notes after them."], "sort": "loss of its C₆H₆ to the gas", "lengths_at_its_top_Å": {"Mo–C, parting": 4.66, "Mo–N, forming": 2.37}, "reaction_energy_with_the_by_product_in_the_gas_eV": {"r²SCAN+rVV10": 0.9, "rev-vdW-DF2": 0.91, "optB88-vdW": 0.74, "HSE06-D3(BJ)": 0.77, "spread": "0.17 eV (19%)"}, "desorption_barrier_of_the_by_product_eV": {"r²SCAN+rVV10": 0.53, "rev-vdW-DF2": 0.45, "optB88-vdW": 0.62, "HSE06-D3(BJ)": 0.59, "spread": "0.17 eV (32%)"}, "vibrations": "calculated", "log10_prefactor_per_second_at_250_C": 12.5, "notes_on_the_results": {"doubts": ["Its saddle is very loose, or another motion's."]}}, "other_reactions": [{"equation": "N–H* + Mo(C₆H₆)₂ → N–Mo(C₆H₆)(C₆H₆·H)*", "doubts": ["Its top is the highest structure on the lowest way through all that DFT's search calculated, and may be no true saddle."], "r²SCAN+rVV10": {"reaction_energy_eV": 0.22}, "notes_on_the_results": {"doubts": ["At 250 °C its product mostly falls back."]}}]}}, "inhibitor_on_the_clean_surfaces": {"Mo(110)": {"cell": "1.12 nm², 64 atoms before the gas, 3×3 k-points and 510 eV", "whole_molecule": {"held_by": "2 bonds between its S and the face's Mo", "shortest_distances_Å": {"its S to the face's Mo": 2.42}, "bader_charge_of_the_bound_molecule_e": -0.24, "binding_energy_eV": {"r²SCAN+rVV10": -2.05, "rev-vdW-DF2": -1.85, "optB88-vdW": -1.84, "spread": "0.21 eV (10%)"}, "vibrations": "calculated", "desorption": {"log10_prefactor_per_second_at_250_C": 18.1, "log10_rate_constant_per_second": {"r²SCAN+rVV10": [-5.5, -0.9, 2.1], "rev-vdW-DF2": [-3.1, 1.0, 3.7], "optB88-vdW": [-2.9, 1.1, 3.8], "spread": [2.6, 2.0, 1.7]}}}, "fastest_reaction_by_r²SCAN+rVV10_at_250_C": {"equation": "BuSH → SBu* + H*, by S–H scission", "sort": "scission of its S–H bond", "lengths_at_its_top_Å": {"S–H, parting": 1.41}, "bader_charge_of_the_gas's_atoms_at_its_end_e": -1.1, "vibrations": "calculated", "log10_prefactor_per_second_at_250_C": 12.3}, "other_reactions": [{"equation": "BuSH → C₄H₉S* + H*"}, {"equation": "BuSH → C₄H₉S* + H*, by C–H scission"}]}, "Si₃N₄": {"cell": "1.16 nm², 105 atoms before the gas, 1×1 k-points and 510 eV", "whole_molecule": {"held_by": "1 hydrogen bond between its H and the face's N and 1 hydrogen bond between its S and the face's H", "shortest_distances_Å": {"its H to the face's N": 2.03, "its S to the face's H": 2.5}, "bader_charge_of_the_bound_molecule_e": -0.04, "binding_energy_eV": {"r²SCAN+rVV10": -0.77, "rev-vdW-DF2": -0.71, "optB88-vdW": -0.87, "HSE06-D3(BJ)": -0.88, "ωB97M-V": -0.77, "spread": "0.17 eV (22%)"}, "vibrations": "calculated", "desorption": {"log10_prefactor_per_second_at_250_C": 17.4, "log10_rate_constant_per_second": {"r²SCAN+rVV10": [9.4, 10.9, 11.9], "rev-vdW-DF2": [10.1, 11.5, 12.4], "optB88-vdW": [8.2, 9.9, 11.1], "HSE06-D3(BJ)": [8.0, 9.8, 11.0], "ωB97M-V": [9.4, 10.9, 11.9], "spread": [2.1, 1.7, 1.4]}}}, "fastest_reaction_by_r²SCAN+rVV10_at_250_C": {"equation": "NH₂* + BuSH → SBu* + NH₃", "sort": "condensation of its S–H with the face's N–H group", "lengths_at_its_top_Å": {"S–H, parting": 2.42, "H–N, forming": 1.02, "Si–S, forming": 2.84}, "reaction_energy_with_the_by_product_in_the_gas_eV": {"r²SCAN+rVV10": -0.19, "rev-vdW-DF2": -0.22, "optB88-vdW": -0.29, "HSE06-D3(BJ)": -0.34, "ωB97M-V": -0.2, "spread": "0.15 eV (79%)"}, "the_same_with_the_product_settled_to_a_lower_form_which_the_rates_do_not_use_eV": {"r²SCAN+rVV10": -0.32, "rev-vdW-DF2": -0.33, "optB88-vdW": -0.42, "HSE06-D3(BJ)": -0.46, "ωB97M-V": -0.36, "spread": "0.14 eV (44%)"}, "desorption_barrier_of_the_by_product_eV": {"r²SCAN+rVV10": 0.54, "rev-vdW-DF2": 0.51, "optB88-vdW": 0.57, "HSE06-D3(BJ)": 0.56, "ωB97M-V": 0.55, "spread": "0.06 eV (11%)"}, "vibrations": "calculated", "log10_prefactor_per_second_at_250_C": 11.6}, "other_reactions": [{"equation": "BuSH → SBu* + H*, by S–H scission, opening one of the face's Si–N bonds", "notes_on_the_results": {"doubts": ["At 250 °C its product mostly falls back."]}}]}}, "inhibitor_layers": {"Mo(110)": {"form": "a layer of C₄H₉S from BuSH, held by S–Mo bonds (BuSH → C₄H₉S* + ½ H₂)", "molecules_in_the_cell": 9, "molecules_per_nm2": 5.9, "height_Å": 7.8, "bonds_to_the_face": {"S–Mo": {"for_each_molecule": 3.0, "mean_Å": 2.52}}, "share_of_the_face_hidden_from_above": 1.0, "widest_opening_from_above_Å": 0.0, "widest_opening_with_one_missing_Å": 0.5, "energy_of_adding_the_first_eV": {"r²SCAN+rVV10": -3.02, "rev-vdW-DF2": -2.81, "optB88-vdW": -2.8, "spread": "0.22 eV (7%)"}, "loss_by_heat": {"equation": "C₄H₉S* → C₄H₉* + S*", "doubts": ["Some of these results are doubtful; see the notes after them."], "reaction_energy_eV": {"r²SCAN+rVV10": -0.21, "rev-vdW-DF2": -0.24, "optB88-vdW": -0.14, "spread": "0.10 eV (48%)"}, "vibrations": "calculated and estimated", "notes_on_the_results": {"doubts": ["By r²SCAN+rVV10 at 250 °C its product mostly falls back, so its rate of crossing is an upper limit on its decomposing by this path.", "In C₄H₉S* → C₄H₉* + S* nothing was followed to the gas. Its products were reached by no joined path, and may still lie far above their lowest places. So the molecule may decompose nearly as fast as it crosses that top.", "Its reaction energy is that of a lower form of the product, to which no way was calculated.", "The layer is crowded, in that its weakest molecule gains 0.7 eV less than a lone one in r²SCAN+rVV10. Any one molecule's loss can relieve that, so a fast loss may only thin the layer."]}}, "loss_by_H₂": {"equation": "C₄H₉S* + H₂ → BuSH + H*", "doubts": ["Some of these results are doubtful; see the notes after them."], "reaction_energy_with_the_by_product_in_the_gas_eV": {"r²SCAN+rVV10": 1.88, "rev-vdW-DF2": 1.78, "optB88-vdW": 2.0, "spread": "0.22 eV (12%)"}, "vibrations": "calculated", "log10_rate_per_molecule_per_second": {"r²SCAN+rVV10": [-17.1, -10.2, -5.9], "rev-vdW-DF2": [-13.7, -7.8, -4.8], "optB88-vdW": [-15.5, -9.7, -6.6], "spread": [3.4, 2.4, 1.8]}, "notes_on_the_results": {"doubts": ["Its path passes through a minimum at -1.18 eV in r²SCAN+rVV10, and its rate includes the wait there, with another state's vibrations standing in for that minimum's.", "Its saddle is that of one stage of the reaction, and wasn't joined to the reactants and the product, so a higher one may lie on the way.", "The saddle relaxes back to a split H₂, whose energy is known only in r²SCAN+rVV10. The other methods' rates shift that by their median difference in 35 like losses on this face.", "This is of H₂'s binding. No bound state of the whole molecule was found.", "The layer is crowded, in that its weakest molecule gains 0.7 eV less than a lone one in r²SCAN+rVV10. Any one molecule's loss can relieve that, so a fast loss may only thin the layer."]}}}, "Si₃N₄": {"height_Å": 4.0, "bonds_to_the_face": {"S–Si": {"for_each_molecule": 1.0, "mean_Å": 2.16}}, "share_of_the_face_hidden_from_above": 0.75, "widest_opening_with_one_missing_Å": 5.9, "face's_protons_left_in_the_cell": {"N–H": 9}, "energy_of_adding_the_first_eV": {"r²SCAN+rVV10": -0.42, "rev-vdW-DF2": -0.42, "optB88-vdW": -0.54, "HSE06-D3(BJ)": -0.61, "ωB97M-V": -0.45, "spread": "0.19 eV (45%)"}, "notes_on_the_results": {"doubts": ["By r²SCAN+rVV10 this form wouldn't be taken up in 100 s at 100 Pa and then stay for a second, between 100 and 300 °C, so the layer may not form."]}}}, "precursor_on_a_full_layer": {"Mo(110)": {"note": "These take the layer as given, though r²SCAN+rVV10 doesn't show it to stay at 150 or 250 or 350 °C.", "cell": "1.54 nm², with 214 atoms in the slab and its layer, 2×2 k-points and a cutoff of 510 eV", "whole_molecule": {"held_by": "no bond or hydrogen bond, going by distances", "shortest_distances_Å": {"its Mo to an inhibitor's H": 3.24}, "height_of_its_Mo_above_the_undisturbed_layer's_highest_heavy_atom_Å": 3.7, "bader_charge_of_the_bound_molecule_e": 0.02, "binding_energy_eV": {"r²SCAN+rVV10": -0.38, "rev-vdW-DF2": -0.25, "optB88-vdW": -0.39, "spread": "0.14 eV (37%)"}, "vibrations": "estimated", "desorption": {"log10_rate_constant_per_second": {"r²SCAN+rVV10": ["at once", "at once", "at once"], "rev-vdW-DF2": ["at once", "at once", "at once"], "optB88-vdW": ["at once", "at once", "at once"]}}}}, "Si₃N₄": "It wasn't calculated, since this layer isn't shown to stay at any of these temperatures, by any of the methods."}, "precursor_on_a_layer_with_one_molecule_missing": {"Mo(110)": {"note": "These take the layer as given, though r²SCAN+rVV10 doesn't show it to stay at 150 or 250 or 350 °C.", "cell": "1.54 nm², with 200 atoms in the slab and its layer, 2×2 k-points and a cutoff of 510 eV", "whole_molecule": {"held_by": "no bond or hydrogen bond, going by distances", "shortest_distances_Å": {"its H to an inhibitor's H": 2.17}, "height_of_its_Mo_above_the_undisturbed_layer's_highest_heavy_atom_Å": 3.5, "bader_charge_of_the_bound_molecule_e": 0.02, "binding_energy_eV": {"r²SCAN+rVV10": -0.54, "rev-vdW-DF2": -0.53, "optB88-vdW": -0.75, "spread": "0.22 eV (41%)"}, "vibrations": "estimated", "desorption": {"log10_prefactor_per_second_at_250_C": 16.4, "log10_rate_constant_per_second": {"r²SCAN+rVV10": [11.3, 12.3, 13.0], "rev-vdW-DF2": [11.5, 12.5, 13.1], "optB88-vdW": [8.8, 10.3, 11.2], "spread": [2.7, 2.2, 1.9]}}}, "fastest_reaction_by_r²SCAN+rVV10_at_250_C": {"equation": "Mo(C₆H₆)₂ → C₁₂H₁₁Mo* + H*, by C–H scission", "doubts": ["Some of these results are doubtful; see the notes after them."], "sort": "scission of one of its C–H bonds", "lengths_at_its_top_Å": {"C–H, parting": 1.42}, "vibrations": "estimated", "log10_prefactor_per_second_at_250_C": 11.1, "notes_on_the_results": {"doubts": ["By r²SCAN+rVV10 at 250 °C its H could return within a second, so its rate holds only if that H is carried off."]}}}, "Si₃N₄": "It wasn't calculated, since this layer isn't shown to stay at any of these temperatures, by any of the methods."}, "comparison": {"about": "These are calculated steps on ideal slabs, and no forecast of whether or where a film grows, even where the methods agree. A rule that we built on such steps called 22 of 50 published cases of selective deposition rightly (44%), where always saying “no selectivity” gets 25. What follows comes from the same states as the rates above. The precursor's uptake is how often an empty site gains it for at least a second. Where the bound molecule stays that long, every collision is assumed to count, less any that a calculated saddle before that state turns back. Otherwise it's the collisions times the chance of its likeliest reaction that leaves its central atom there. It has a range where a product can fall back or carry that atom off, or where the whole molecule, if it ignored its neighbours, would fill most sites but leaves within a second, as the further step that uses that state up takes a second or no time. Where r²SCAN+rVV10 has a by-product leave within that second, its calculated exit is the further step, and gives no range. By our own criterion the inhibitor stays where a lone molecule takes the layer's form within 100 s at 100 Pa, and then can't return to the gas within a second. A form that loses an H to a metal, or an acidic one to a bare metallic nitride's N or a metal's adsorbed O (whose hop to the metal is assumed), stays instead unless it's over 0.2 eV uphill in free energy, with that H adsorbed or gone as H₂ at 0.1 Pa, and always where we lack the H's energy. The layer is then taken to be complete, unless heat removes one of its molecules, or takes one over the top of a scission on a metal (other than a β hydrogen's), within a second, which may only thin it, and the precursor then has no rate. Nor has it where a form that wouldn't last crosses such a top, or loses one of two fragments other than H, sooner than it returns to the gas. Otherwise, where no form stays the surface is taken to be clean, though a few molecules may still break there, and where only another form does, whose layer wasn't calculated, the precursor has no rate. A layer is full by our own cut-off on what a further molecule gains, and a missing molecule's site is as it was before the inhibitor came. Further bonds, cross-links and reactions of a molecule's leftover ligands are left out, and only a few sorts of loss were searched. A form that has given off a by-product is assumed not to return, though on a hydroxylated oxide it might, by taking a neighbouring OH's proton.", "the_inhibitor's_fate": {"Mo(110)": {"r²SCAN+rVV10": ["thins or decomposes", "thins or decomposes", "thins or decomposes"], "rev-vdW-DF2": ["thins or decomposes", "thins or decomposes", "thins or decomposes"], "optB88-vdW": ["thins or decomposes", "thins or decomposes", "thins or decomposes"]}, "Si₃N₄": {"r²SCAN+rVV10": ["reacts too slowly to stay", "reacts too slowly to stay", "reacts too slowly to stay"], "rev-vdW-DF2": ["reacts too slowly to stay", "reacts too slowly to stay", "reacts too slowly to stay"], "optB88-vdW": ["reacts too slowly to stay", "reacts too slowly to stay", "reacts too slowly to stay"], "HSE06-D3(BJ)": ["reacts too slowly to stay", "reacts too slowly to stay", "reacts too slowly to stay"], "ωB97M-V": ["reacts too slowly to stay", "reacts too slowly to stay", "reacts too slowly to stay"]}}, "log10_of_the_precursor's_uptake_on_Mo(110)_over_that_on_Si₃N₄": {"without the inhibitor": {"r²SCAN+rVV10": ["16.8 to 20.4", "14.5 to 17.4", "13.0 to 15.2"], "rev-vdW-DF2": ["18.0 to 21.6", "15.6 to 18.3", "13.9 to 16.0"], "optB88-vdW": ["15.0 to 17.5", "13.1 to 15.0", "11.8 to 13.3"], "spread": [4.1, 3.3, 2.7]}}, "at_250_C": {"without the inhibitor": "By r²SCAN+rVV10, on Mo(110) the precursor binds by 4.5 eV and stays, and is assumed to be taken up at every collision, which is an upper limit, as any barrier on its way in is left out. On Mo(110) its bound state already has a bond far longer than in the gas, and so is partly reacted. On Si₃N₄ the precursor is taken up by reacting (Mo(C₆H₆)₂ → Mo(C₆H₆)* + C₆H₆), at under 10^-10 s⁻¹. On Si₃N₄ that reaction may have an easier way than the one that is given, so the rate may be too low. Its calculated uptake is at least tenfold faster on Mo(110) by all 3 methods."}}, "run_times": {"about": "Measured hours of all the calculations that this pair draws on, most of which other records share. A card is a GPU.", "programs": ["dft", "dft", "PET-MAD-S 1.6.0", "simple-dftd3 1.7"], "r²SCAN+rVV10": {"core_hours": 1865.01, "card_hours": 0.58}, "rev-vdW-DF2": {"core_hours": 183.48}, "optB88-vdW": {"core_hours": 202.2}, "HSE06-D3(BJ)": {"core_hours": 0.38, "card_hours": 0.13}, "ωB97M-V": {"core_hours": 0.56, "card_hours": 0.22}, "searches, and other runs": {"core_hours": 804.05, "card_hours": 0.36}}}